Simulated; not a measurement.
{"formula": "Fe7Co", "space_group": "I4/mmm", "property": "magnetic ground state among collinear orders", "method": {"name": "r²SCAN", "program": "dft", "known_error": "On metals of V to Ni other than oxides and halides in our tests, it told rightly whether a magnet has a net moment or is an antiferromagnet in 82 of 96, made strong magnets' net moments 14% too large on average, and gave moments to 13 of 22 that have no magnetic order. Its competing phases and elements may have used one too. Put on one zero, their energies agreed within 0.13 meV per atom in nine of ten, but about one magnetic run in fifty ended in another state."}, "notes": ["The moments are spins alone, and a site's is that within a sphere whose radius is about 0.4 of its atom's shortest bond.", "A label such as Fe1 counts that element's sites, in the structure's order.", "Moments that are too large can reverse the polarisation's sign, as they do in iron.", "r²SCAN puts the magnetic metals Cr, Fe and Co too low in energy beside many of their compounds, so one that has been made can seem unstable, most of all where that element is among its competing phases.", "In our tests r²SCAN made most magnetic metals' net moments too large, a few by over half. A weak moment can be several times too large, and even a large one may not be real."], "caution": "Some of these results are doubtful; see the notes after them.", "values": {"magnetic_order": "ferromagnetic", "kind_of_order_is_decided_in_this_method": true, "net_moment_μB_per_formula_unit": 20.3, "magnetisation_T": 2.55, "site_moments_μB": {"Fe1": 2.67, "Fe2": 2.8, "Fe3": 2.83, "Co": 1.93}, "spin_polarisation_at_fermi_level_percent": -57, "list_of_orders": [{"order": "parallel spins", "energy_meV_per_magnetic_atom": 0}, {"order": "spins opposed in none of the Fe1–Fe3 pairs at 2.46 Å, none of the Fe2–Fe3 pairs at 2.47 Å, all at 2.50 Å and none of the Fe3–Fe3 pairs at 2.81 Å", "energy_meV_per_magnetic_atom": 171}, {"order": "parallel spins on Fe2, Fe3 and Co with Fe1 opposed", "energy_meV_per_magnetic_atom": 172}, {"order": "spins opposed in all of the Fe1–Fe3 pairs at 2.46 Å, none of the Fe2–Fe3 pairs at 2.47 Å, all at 2.50 Å and none of the Fe3–Fe3 pairs at 2.81 Å", "energy_meV_per_magnetic_atom": 339}]}, "structure": {"cell": {"a": 4.028, "c": 11.426}, "sites": [["Fe", "2a", 0, 0, 0], ["Fe", "4e", 0, 0, 0.248], ["Fe", "8g", 0, 0.5, 0.123], ["Co", "2b", 0, 0, 0.5]], "relaxed_in": "r²SCAN", "starting_structure": "a calculated one from the Alexandria database"}, "ground_state": {"method": "r²SCAN", "program": "dft", "energy_above_hull_meV_per_atom": 5}, "notes_on_the_results": {"notes": ["By their coarse meshes of k-points, the list's energies can be several meV off.", "The polarisation is averaged over about 0.1 eV, and is negative since it favours the minority spin.", "This is the lowest state found from 37 collinear starts. The list's distances and energies, per Fe or Co atom, are from rougher runs with fewer k-points, on the structure relaxed from parallel spins. With the two compared states relaxed and with the full k-points, the best other state lies 167 meV per Fe or Co atom higher. The list leaves out further states, from +198 up."]}}